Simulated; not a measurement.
{"formula": "Sr3AsP", "space_group": "P2_1/c", "property": "band gap under pressure", "method": {"name": "r²SCAN+rVV10, from cells of slightly less and more volume with the shape and atoms relaxed, at 0 K", "program": "dft", "known_error": "In our tests of r²SCAN on nine mostly stiff crystals without moments, the gap's dE/d ln V was on average 1.0 eV from the measured one and its dE/dP 7 meV per GPa, though a soft crystal's error per GPa can be many times that."}, "caution": "The crystal's structure or ground state is in some doubt; see the notes after the results.", "structure": {"cell": {"a": 8.875, "b": 8.351, "c": 8.576, "beta": 98.25}, "sites": [["Sr", "4e", 0.0609, 0.009, 0.2241], ["Sr", "4e", 0.2775, 0.1129, 0.5882], ["Sr", "4e", 0.3754, 0.6969, 0.4965], ["As", "4e", 0.4166, 0.0727, 0.2639], ["P", "4e", 0.0557, 0.7196, 0.0117]], "relaxed_in": "r²SCAN+rVV10", "starting_structure": "a calculated one from the Alexandria database"}, "values": {"gap_slope_with_pressure_meV_per_GPa": 37.8, "gap_slope_with_log_volume_eV": -1.38, "least_direct_gap_slope_with_log_volume_eV": -1.38, "hydrostatic_bulk_modulus_GPa": 36.6}, "ground_state": {"method": "r²SCAN+rVV10", "program": "dft", "energy_above_hull_meV_per_atom": 30, "band_gap_eV": 0.91, "magnetic_order": "none"}, "notes_on_the_results": {"notes": ["With 2% less and more volume (steps of 0.02 in ln V), and the shape and atoms relaxed, the pressure changes by +0.76 and −0.70 GPa, which is a bulk modulus of 36.6 GPa. Each 1% of volume changes a by 0.20%, b by 0.37% and c by 0.41%, and the angles too.", "The r²SCAN+rVV10 gap changes by +27 meV when squeezed and by −28 meV when stretched, so dE/d ln V is −1.38 eV and dE/dP is 37.8 meV per GPa.", "The gap stays direct, so the least direct gap has nearly the same slope.", "The remaining notes are on the crystal's structure and ground state.", "At its size, the gap in r²SCAN+rVV10 is typically 20 to 40% too narrow, by our tests, and can be under half the real one."]}, "run_times": {"this_property": ["r²SCAN+rVV10 relaxation in a fixed cell, 9 runs (20 atoms, 72 k-points): from 24 s (3 steps) to 42 s (4 steps) on 16 vCPUs (AMD EPYC), summing to 4.8 min.", "r²SCAN+rVV10 single point with band energies, 3 runs (20 atoms, 36 k-points, bands at 44 k-points): 16 to 20 s each on 16 vCPUs (AMD EPYC), summing to 52 s.", "Together these used 91 vCPU-minutes."]}}